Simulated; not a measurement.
{"formula": "Pt7InSi2", "space_group": "I4/mmm", "property": "optical response and colour of a metal", "method": {"name": "r²SCAN", "program": "dft", "known_error": "In our tests on 21 metals, its reflectance near 633 nm missed the measured one by 4 percentage points in the median, but by 19 to 28 in copper, TiN and AuAl₂, and in an earlier test by 38 in VN."}, "notes": ["The spectrum is that of independent particles, without local fields or spin–orbit coupling. The free electrons' damping isn't calculated, but taken as 0.1 eV. The transitions between bands are smeared by 0.1 eV, and their lifetimes, which would smooth peaks and dips, are left out.", "A reflectance is a flat surface's at normal incidence, and the colour is that of its mirror reflection in daylight. They and ε are means over polarisations. The film is free-standing and has that mean ε, and the sunlight is AM1.5G. The sphere is far smaller than the wavelength, and a value for a range is a mean over photon energy.", "The lowest plasmon is taken as the first energy at which ε₁ rises through zero with an ε₂ under 2, or under 5 if that zero is sharp. The strongest peak of energy loss can lie far higher. Over 8 eV ε₁ often grazes zero, so the plasmon can be many eV wide, and another zero could have counted. Its energy hasn't been tested against measurement."], "values": {"unscreened_plasma_energy_of_free_electrons_eV": 4.5, "least_unscreened_plasma_energy_over_polarisations_eV": 4.32, "polarisation_of_plasmon_and_onset": "along c", "lowest_plasmon_eV": 17.78, "interband_onset_eV": null, "reflectance_percent": {"450 nm": 57, "550 nm": 58, "633 nm": 60, "650 nm": 60}, "permittivity_at_633_nm": {"ε1": -4.1, "ε2": 25}, "interband_ε2": {"0.5 eV": 65, "0.75 eV": 54, "1 eV": 30, "1.25 eV": 31, "1.5 eV": 34, "2 eV": 24, "3 eV": 12, "5 eV": 7.2}, "plasmonic_quality_−ε1/ε2_at_633_nm": 0.16, "colour_CIELAB": {"L*": 81, "a*": 1, "b*": 1, "C*": 2}, "sunlight_absorbed_by_an_opaque_piece_percent": 39, "daylight_through_a_10_nm_film_percent": 20, "width_of_hyperbolic_range_eV": 0.0, "absorption_of_a_small_sphere_in_water_um2_per_um3": {"400 to 700 nm": 15, "700 to 1350 nm": 4.4}, "mean_interband_ε2_from_800_to_2500_nm": 41}, "structure": {"cell": {"a": 3.992, "c": 19.751}, "sites": [["Pt", "2a", 0, 0, 0], ["Pt", "4d", 0, 0.5, 0.25], ["Pt", "8g", 0, 0.5, 0.1058], ["In", "2b", 0, 0, 0.5], ["Si", "4e", 0, 0, 0.1752]], "relaxed_in": "r²SCAN", "starting_structure": "a calculated one from the Alexandria database"}, "ground_state": {"method": "r²SCAN", "program": "dft", "energy_above_hull_meV_per_atom": 0, "magnetic_order": "none"}, "notes_on_the_results": {"notes": ["The free electrons' plasma energy is 4.50 eV (4.3 across c and 4.9 along c). The plasmon is given for light polarised along c, where the crystal conducts best. That polarisation's ε₁ first rises through zero at 1.12 eV, but with an ε₂ of 18 that is too damped to count as a plasmon. The lowest zero that is sharp, or has little loss, is the plasmon at 17.78 eV.", "Up to 8 eV, the mean ε₂ of the transitions between bands has a local peak of 68 at 0.6 eV. For light polarised along c, the ε₂ of the transitions between bands is already over 1 at 0.3 eV, the lowest energy that is looked at, so no onset is given. A clear window, in which it stays under 1 just above the plasmon, is looked for only where the plasmon lies under 5 eV.", "At 633 nm, depending on the polarisation, it reflects 62% across c and 57% along c, a contrast of 5 points.", "The absorption of a small sphere of it in water has no strong, clear peak between 0.5 and 5 eV, but rises to 59 μm² per μm³ by 5 eV. The sphere's plasmon needs ε₁ near −3.5 and a small ε₂.", "From 5.48 eV to 6.23 eV, ε₁ is negative for one polarisation and positive for another, and that is the widest of several such stretches. But to count as hyperbolic it has to be larger in size than ε₂ in both, and no such range is 0.05 eV wide. Within that stretch it comes nearest at 5.68 eV, where ε is −0.54 + 6.9i across c and 2.2 + 7.2i along c."]}, "run_times": {"this_property": ["r²SCAN single point with independent-particle optics (10 atoms, 512 k-points, 158 bands, k·p interpolation between the k-points): 1.7 min on 4 vCPUs (AMD EPYC)."]}}